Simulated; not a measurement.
{"formula": "Zr2AgSn", "space_group": "P4/mmm", "property": "orbital make-up of the electronic states", "method": {"name": "r²SCAN, with Löwdin's projections of the states", "program": "our DFT code", "known_error": "In our tests on 61 crystals, our DFT code and VASP agreed within 0.05 eV on a centre and 1 point on a share nine times in ten, but another choice of orbitals often changes a share by 10 to 60% of itself, and typically moves a centre by 0.1 eV, or by 0.3 for an early metal's d and 0.7 for a metal's p."}, "notes": ["Our DFT code projects the states on free atoms' orbitals, made orthogonal by Löwdin's method, and our own script averages over energy, so counts and shares are approximate.", "A shell's centre is the mean energy of the middle 80% of its filled states, over all its element's atoms, and its marks are the means around their 10% and 90% points. Its count includes its share of the bonds, so a formally empty shell has one too.", "Energies are from the Fermi level, and states are counted down to −12 eV, or −17 for Zr 4d, Sn 5s and Sn 5p. A shell may have gaps between its marks, so its centre is a mean and needn't be a level. Weight in a distant band can pull a mark far out, and the centre too.", "Densities of states are of both spins, and are converged to about 5%, except beside narrow peaks and in dips. Those at the Fermi level are averaged over about 0.1 eV, so beside a steep edge they take in its tail.", "The rest of the states lies in shells that aren't named, such as most elements' outer s, or in no orbital, as between the atoms. Most metals' empty p shells aren't projected on, so their neighbours' counts and shares take in part of that weight.", "These states are calculated without spin–orbit coupling, which would split Sn 5p."], "structure": {"cell": {"a": 4.432, "c": 4.269}, "sites": [["Zr", "2e", 0, 0.5, 0.5], ["Ag", "1a", 0, 0, 0], ["Sn", "1c", 0.5, 0.5, 0]], "relaxed_in": "r²SCAN", "starting_structure": "a calculated one from the Alexandria database"}, "values": {"filled_shells": {"Zr 4d": {"electrons_per_atom": 3.2, "centre_eV": -1.62, "lower_mark_eV": -5.0, "upper_mark_eV": -0.2}, "Ag 4d": {"electrons_per_atom": 9.7, "centre_eV": -5.14, "lower_mark_eV": -5.5, "upper_mark_eV": -4.1}, "Sn 5s": {"electrons_per_atom": 1.4, "centre_eV": -8.03, "lower_mark_eV": -8.9, "upper_mark_eV": -4.2}, "Sn 5p": {"electrons_per_atom": 3.1, "centre_eV": -2.91, "lower_mark_eV": -5.3, "upper_mark_eV": -0.9}}, "states_at_the_fermi_level_per_eV_per_atom": 0.85, "mean_states_per_eV_per_atom_in_ranges_from_the_fermi_level": {"−1.5 to 0 eV": 0.81, "−0.3 to 0 eV": 0.96, "0 to 0.3 eV": 0.66, "0 to 1.5 eV": 0.54}, "shares_at_the_fermi_level_percent": {"Zr 4d": 78, "Sn 5p": 9, "Ag 4d": 2, "the rest": 10}, "states_at_the_fermi_level_per_eV_per_atom_of_its_element": {"Zr 4d": 1.34, "Ag 4d": 0.08, "Sn 5s": 0.008, "Sn 5p": 0.31}}, "ground_state": {"method": "r²SCAN", "program": "our DFT code", "energy_above_hull_meV_per_atom": 126, "magnetic_order": "none"}, "notes_on_the_results": {"notes": ["Within 1.5 eV of the Fermi level the density of states, per eV and atom and averaged over about 0.1 eV, is highest (1.12) at −0.35 eV. It stays above half of that from −1.83 to +0.28 eV, which reaches beyond those 1.5 eV. Within 1.5 eV of the Fermi level it is lowest (0.41) at +0.90 eV."]}, "run_times": {"this_property": ["Our DFT code, r²SCAN single point with density of states (4 atoms, 8×8×8 k-mesh, 15×15×15 k-mesh for the density of states): 17 s on 4 vCPUs (AMD EPYC)."]}}